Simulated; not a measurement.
{"formula": "La3Ge3Si", "space_group": "Imm2", "property": "relaxed structure and formation energy", "method": {"name": "r²SCAN", "program": "dft", "known_error": "On alloys and other crystals with few anions or none in our tests, it missed measured formation enthalpies by 0.05 eV per atom and volumes by 1.5% on average. Its competing phases and elements may have used any of our builds. Put on one zero, their energies agreed within 0.13 meV per atom in nine of ten, but about one magnetic run in fifty ended in another state."}, "notes": ["A learned potential took the relaxation's first steps, and DFT finished it. No distortion of lower symmetry was looked for, except any that an order of spins or orbitals brings, so the crystal may be unstable against one.", "The hull is built from a list of measured and predicted phases of these elements, in the same method. Most of those were relaxed by a learned potential and then loosely by DFT, which in a few left the potential's cell as it was.", "The states at the Fermi level are averaged over about 0.1 eV.", "A label such as La1 counts that element's sites, in the structure's order.", "The formation energy is relative to double hcp La, diamond Ge and diamond Si.", "Our list of phases has no other structure of this formula, so none was compared."], "values": {"formation_energy_eV_per_atom": -0.839, "energy_above_hull_meV_per_atom": 36, "cohesive_energy_eV_per_atom": 4.85, "band_gap_eV": 0.0, "states_at_fermi_level_per_eV_per_atom": 0.5, "unenhanced_sommerfeld_coefficient_mJ_per_K2_per_mol_of_atoms": 1.18, "density_g_per_cm3": 6.24, "volume_Å3_per_atom": 25.18, "magnetic_order": "none", "dimensions_of_bonding": 3, "is_polar": true, "nearest_neighbours_Å": {"Ge–Si": 2.42, "Ge–Ge": 2.61, "La–Si": 3.12, "La–Ge": 3.14}, "neighbours": {"La1": "2 Si at 3.12 Å, 5 Ge at 3.15 Å and 2 La at 3.90 Å", "La2": "7 Ge (4 at 3.14, 2 at 3.17 and 1 at 3.22 Å) and 8 La (2 at 3.95, 4 at 4.04 and 2 at 4.10 Å)", "La3": "4 Si at 3.32 Å, 8 Ge (4 at 3.32, 2 at 3.55 and 2 at 3.65 Å) and 4 La (2 at 3.90 and 2 at 3.95 Å)", "Ge1": "2 Si at 2.53 Å (108° apart) and 7 La (4 at 3.15, 1 at 3.22 and 2 at 3.55 Å)", "Ge2": "2 Ge at 2.61 Å (104° apart) and 7 La (4 at 3.14, 1 at 3.15 and 2 at 3.65 Å)", "Ge3": "1 Si at 2.42 Å, 2 Ge at 2.61 Å and 6 La (2 at 3.17 and 4 at 3.32 Å)", "Si": "3 Ge (1 at 2.42 and 2 at 2.53 Å) and 6 La (2 at 3.12 and 4 at 3.32 Å)"}, "lowest_mixture_of_other_formulas": [{"formula": "La3Ge2Si2", "space_group": "C2/m", "share_of_atoms": 0.5, "formation_energy_eV_per_atom": -0.859, "structure_is_from": "Alexandria"}, {"formula": "La3Ge5", "space_group": "Fdd2", "share_of_atoms": 0.286, "formation_energy_eV_per_atom": -0.855, "structure_is_from": "the Materials Project"}, {"formula": "LaGe", "space_group": "Cmcm", "share_of_atoms": 0.214, "formation_energy_eV_per_atom": -0.942, "structure_is_from": "the Materials Project"}], "energy_above_that_mixture_meV_per_atom": 36}, "structure": {"cell": {"a": 4.104, "b": 4.623, "c": 18.581}, "sites": [["La", "2a", 0, 0, 0], ["La", "2a", 0, 0, 0.36], ["La", "2b", 0, 0.5, 0.6783], ["Ge", "2a", 0, 0, 0.5335], ["Ge", "2a", 0, 0, 0.8303], ["Ge", "2b", 0, 0.5, 0.2435], ["Si", "2b", 0, 0.5, 0.1131]], "relaxed_in": "r²SCAN", "before_relaxation": {"source": "a calculated one from the Alexandria database", "space_group": "Imm2", "cell": {"a": 4.122, "b": 4.607, "c": 18.617}, "sites": [["La", "2a", 0, 0, 0], ["La", "2a", 0, 0, 0.3597], ["La", "2b", 0, 0.5, 0.6776], ["Ge", "2a", 0, 0, 0.5322], ["Ge", "2a", 0, 0, 0.8308], ["Ge", "2b", 0, 0.5, 0.2433], ["Si", "2b", 0, 0.5, 0.1125]]}}, "notes_on_the_results": {"notes": ["The relaxed crystal is itself among the listed phases, one from Alexandria.", "No lower state came from starting with parallel or opposed spins."]}, "run_times": {"relaxation_and_ground_state": ["The learned potential PET-MAD, first guess at the structure, which DFT may not use (7 atoms): 14 s on 4 vCPUs (Intel Xeon).", "r²SCAN single point, 9 runs (7 atoms): from 12 s (240 k-points, light settings) to 43 s (512 k-points) on 4 vCPUs (AMD EPYC), summing to 3.8 min.", "r²SCAN single point, 4 runs (14 atoms, spin-polarised, light settings): from 14 s (100 k-points) to 18 s (120 k-points) on 16 vCPUs (AMD EPYC), summing to 62 s.", "r²SCAN relaxation (7 atoms, 243 k-points, 7 steps): 12 s on 16 vCPUs (AMD EPYC).", "r²SCAN single point with band energies (7 atoms, 320 k-points, bands at 239 k-points): 18 s on 16 vCPUs (AMD EPYC).", "Together these used 41 vCPU-minutes."]}}